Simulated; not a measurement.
{"formula": "KCl", "space_group": "Fm-3m", "property": "the optical frequencies, with the atoms that move in each", "method": {"name": "lattice dynamics at Γ, starting from the crystal as relaxed in HSE06+D3", "program": "our DFT code", "run_in": "HSE06+D3", "as_run": ["Our DFT code calculated the vibrations at Γ by perturbation theory in HSE06+D3, for the relaxed crystal."], "in_general": "The harmonic frequencies at the zone centre of the primitive cell are calculated in the ground state's own method and magnetic order, for a metal or an insulator. They leave out the longitudinal shift, anharmonicity and the rest of the zone, so they can't show that a crystal is stable. Against 15 or more crystals' measurements, r²SCAN's and HSE06's highest frequency was typically 2 or 3% off, more if soft. Our DFT code gives the force constants, or VASP the forces on displaced atoms, from which our own scripts take them. The scripts impose the crystal's symmetry and the acoustic sum rule, and find the modes."}, "notes": ["Our DFT code calculated the vibrations at Γ by perturbation theory in HSE06+D3, for the relaxed crystal."], "values": {"lowest_optical_vibration_at_Γ_in_cm⁻¹": 155, "highest_vibration_at_Γ_without_the_longitudinal_shift_in_cm⁻¹": 155}, "structure": {"cell": {"a": 6.194}, "sites": [["K", "4a", 0, 0, 0], ["Cl", "4b", 0.5, 0.5, 0.5]], "relaxed_in": "HSE06+D3", "starting_structure": "a measured one from the Crystallography Open Database"}, "notes_on_the_results": {"notes": ["Optical vibrations at Γ in cm⁻¹: 155 (×3). Its kinetic energy is 52% Cl and 48% K. In a polar crystal these are the transverse frequencies.", "Each element's frequency in cm⁻¹, if one of its atoms moved in every primitive cell, all in step, with the other atoms held, as a root mean square over sites and directions: K 107 and Cl 112. The root mean square of all the frequencies at Γ, with the three acoustic ones as zero, is 110 cm⁻¹."]}, "run_times": {"this_calculation": ["Our DFT code, HSE06+D3 DFPT Γ-point phonons with their ground state (2 atoms, 6×6×6 k-mesh): 2.0 min on 16 vCPUs (Intel Xeon)."]}}